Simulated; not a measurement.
{"formula": "Y3RuIn", "space_group": "Fmmm", "property": "Mössbauer parameters", "of": {"nucleus": "99Ru"}, "method": {"name": "r²SCAN", "program": "dft", "known_error": "In our tests its isomer shifts missed 11 measured ones by 0.06 mm/s on average, of a range of 1.9."}, "notes": ["The parameters are for atoms at rest. Velocities are for the γ ray of 89.4 keV. The coupling is eQVzz, for the excited level's tabulated quadrupole moment Q of +231 mb (Stone, IAEA, INDC(NDS)-0833, 2021).", "The isomer shift is against Ru metal, from the density at the nucleus by a straight line that is fitted to the measured shifts of 11 sites. Four of those are complex ions, which we calculated in salts of our own choice. We haven't compared this nucleus's calculated couplings with measured ones.", "Spin–orbit coupling is left out, which can move the gradients at and beside In. In our tests it moved some heavy elements' by next to nothing, and Bi's in Bi₂Se₃ by over half."], "structure": {"cell": {"a": 6.595, "b": 9.606, "c": 16.129}, "sites": [["Y", "8i", 0, 0, 0.2001], ["Y", "16m", 0, 0.192, 0.389], ["Ru", "8f", 0.25, 0.25, 0.25], ["In", "8g", 0.2072, 0, 0]], "relaxed_in": "r²SCAN", "starting_structure": "a calculated one from the Alexandria database"}, "values": {"sites": {"Ru": {"isomer_shift_mm_per_s": 0.11, "quadrupole_coupling_mm_per_s": -0.72, "Vzz_1e21_V_per_m2": -9.33, "asymmetry": 0.7, "Vzz_axis": "along a"}}}, "ground_state": {"method": "r²SCAN", "program": "dft", "energy_above_hull_meV_per_atom": 26, "magnetic_order": "none"}, "notes_on_the_results": {"notes": ["By Löwdin's projections, Ru's d orbitals hold 7.57 electrons, and dxy + dx²−y² − (dxz + dyz)/2 − dz² is +0.14, with z along the axis of Vzz. These counts move charge from anions to cations, so they compare only between sites with like neighbours, and to about 0.03 electron. A positive imbalance makes Vzz more positive, but uneven p orbitals, which aren't counted, often outweigh it."]}, "run_times": {"this_property": ["r²SCAN single point with electric field gradients, 2 runs (10 atoms): 13 s (720 k-points) and 22 s (1,600 k-points) on 16 vCPUs (AMD EPYC).", "r²SCAN single point (10 atoms, 351 k-points): 36 s on 4 vCPUs (AMD EPYC).", "Together these used 12 vCPU-minutes."]}}